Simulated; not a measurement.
{"formula": "YIrGa4", "space_group": "Pmma", "property": "Bader charges", "method": {"name": "r²SCAN, with Bader's analysis of the density", "program": "our DFT code", "known_error": "In our tests on over 100 crystals, our DFT code's and VASP's mean charges of an element differed by 0.01 e in the median, and by about 0.3 e at most, in perchlorates, where our DFT code's match a calculation with all the electrons."}, "notes": ["Sites are numbered by element in the order of the structure's list, and are given only where an element's atoms differ by 0.05 e or more.", "A Bader charge is not an oxidation state: in a salt it's usually smaller, and in an alloy it also counts how the atoms share the space.", "Our own script averages the atoms' charges, and gives any maximum of the density on a bond between two like atoms of a non-metal or metalloid to those atoms.", "Electrons between the atoms, as in an electride, count as an atom's unless the density has a maximum there.", "The values leave out spin–orbit coupling."], "values": {"mean_charges_e": {"Y": 1.64, "Ir": -1.55, "Ga": -0.02}, "charges_of_unlike_sites_e": {"Ga1": 0.27, "Ga2": -0.16, "Ga3": -0.1}, "mean_basin_volumes_Å3": {"Y": 16.1, "Ir": 22.4, "Ga": 17.2}}, "structure": {"cell": {"a": 7.71, "b": 4.065, "c": 6.842}, "sites": [["Y", "2e", 0.25, 0, 0.3685], ["Ir", "2e", 0.25, 0, 0.7965], ["Ga", "2a", 0, 0, 0], ["Ga", "2f", 0.25, 0.5, 0.0504], ["Ga", "4j", 0.0636, 0.5, 0.676]], "relaxed_in": "r²SCAN", "starting_structure": "a calculated one from the Alexandria database"}, "ground_state": {"method": "r²SCAN", "program": "our DFT code", "energy_above_hull_meV_per_atom": 97, "magnetic_order": "none"}, "run_times": {"this_property": ["Our DFT code, r²SCAN single point with Bader charges (12 atoms, 450 k-points): 16 s on 16 vCPUs (AMD EPYC)."]}}